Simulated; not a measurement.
{"formula": "MgRh2IrB", "space_group": "P4/mmm", "property": "Mössbauer parameters", "of": {"nucleus": "193Ir"}, "method": {"name": "r²SCAN", "program": "dft", "known_error": "These runs use's own PAW data, which differ from the ground state's."}, "notes": ["Spin–orbit coupling is left out, which can move the gradients at and beside Ir. In our tests it moved some heavy elements' by next to nothing, and Bi's in Bi₂Se₃ by over half."], "values": {"sites": {"Ir": {"isomer_shift_mm_per_s": -0.25, "quadrupole_splitting_mm_per_s": -4.3, "Vzz_1e21_V_per_m2": -27.9, "asymmetry": 0, "Vzz_axis": "along c (towards a neighbouring B)"}}}, "structure": {"cell": {"a": 4.074, "c": 4.079}, "sites": [["Mg", "1a", 0, 0, 0], ["Rh", "2e", 0, 0.5, 0.5], ["Ir", "1c", 0.5, 0.5, 0], ["B", "1d", 0.5, 0.5, 0.5]], "relaxed_in": "r²SCAN", "starting_structure": "a calculated one from the Alexandria database"}, "ground_state": {"method": "r²SCAN", "program": "dft", "energy_above_hull_meV_per_atom": 76, "magnetic_order": "none"}, "notes_on_the_results": {"notes": ["The parameters are for atoms at rest. Velocities are for the γ ray of 73 keV. The splitting has the sign of eQVzz, for the ground level's tabulated quadrupole moment Q of +751 mb (Stone, IAEA, INDC(NDS)-0833, 2021).", "By Löwdin's projections in the DFT code, Ir's d orbitals hold 8.06 electrons, and dxy + dx²−y² − (dxz + dyz)/2 − dz² is +0.42, with z along the axis of Vzz. These counts move charge from anions to cations, so they compare only between sites with like neighbours, and to about 0.03 electron. A positive imbalance makes Vzz more positive, but uneven p orbitals, which aren't counted, often outweigh it.", "The isomer shift is against Ir metal, from the density at the nucleus by a straight line that is fitted to the measured shifts of 7 sites. So few sites make the known error itself unsure, and five of them are complex ions, which we calculated in salts of our own choice."]}, "run_times": {"this_property": ["r²SCAN single point with electric field gradients (5 atoms, 5,488 k-points): 26 s on 4 vCPUs (Intel Xeon).", "r²SCAN single point with electric field gradients on a coarser k-mesh as a check (5 atoms, 2,662 k-points): 9 s on 4 vCPUs (AMD EPYC).", "r²SCAN single point (5 atoms, 1,296 k-points): 11 s on 4 vCPUs (AMD EPYC).", "Together these used 3.1 vCPU-minutes."]}}